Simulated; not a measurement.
{"formula": "CaZn3F8", "space_group": "Cm", "property": "large polarons", "method": {"name": "r²SCAN, by Fröhlich's model and Feynman's solution of it, from the band masses, the Born charges and the vibrations at Γ", "program": "dft", "known_error": "In our tests on six simple semiconductors and halides, the electrons' coupling lay within 20% of the value that follows from measurements in five (listed by Devreese, arXiv:cond-mat/0004497) and was half of it in CuCl (whose measured phonon we took from memory), and holes, edges of d or f bands and compounds of Pb, Bi or Po weren't tested."}, "notes": ["Masses are in electron masses, at the polar phonons' energy from each band edge, and α is the Fröhlich coupling. The model leaves out short-range forces, which can trap a carrier whatever its α.", "Here k is in the reciprocal vectors of the cell that is given.", "The remaining notes are on the crystal's structure and ground state.", "The gap of a halide in r²SCAN is typically 25 to 35% too narrow, by our tests."], "caution": "Some of these results are doubtful; see the notes after them.", "structure": {"cell": {"a": 12.441, "b": 3.9, "c": 6.498, "beta": 95.26}, "sites": [["Ca", "2a", 0, 0, 0], ["Zn", "2a", 0.1715, 0, 0.5673], ["Zn", "2a", 0.282, 0, 0.1366], ["Zn", "2a", 0.4728, 0, 0.5203], ["F", "2a", 0.1365, 0, 0.2487], ["F", "2a", 0.1794, 0, 0.8729], ["F", "2a", 0.3141, 0, 0.462], ["F", "2a", 0.4589, 0, 0.2098], ["F", "2a", 0.4603, 0, 0.8263], ["F", "2a", 0.6403, 0, 0.5563], ["F", "2a", 0.819, 0, 0.0864], ["F", "2a", 0.9989, 0, 0.5697]], "relaxed_in": "r²SCAN", "starting_structure": "a calculated one from the Alexandria database"}, "values": {"electron_frohlich_coupling": 3.9, "electron_polaron_binding_meV": 200, "electron_polaron_mass_m_e": 1.3, "hole_frohlich_coupling": null, "hole_polaron_binding_meV": null, "hole_polaron_mass_m_e": null, "mean_longitudinal_polar_phonon_meV": 48}, "ground_state": {"method": "r²SCAN", "program": "dft", "energy_above_hull_meV_per_atom": 58, "magnetic_order": "none"}, "notes_on_the_results": {"notes": ["ε∞ is 2.24 and ε₀ is 7.71, and 1/ε∞ − 1/ε₀, as a mean over directions, is 0.316. The longitudinal polar modes that screen most lie between 28 and 66 meV.", "Electrons, at Γ: the conductivity mass is 0.52, and α uses ⟨√m⟩² = 0.52. Summed over the polar modes, α is 3.90, and with a mean phonon of 48 meV the length √(ħ/2mω) is 12.3 Å. The polaron is bound by 200 meV, and its mass is 1.3.", "Holes, at the zone-boundary point k = (0.5, 0.5, −0.5): the conductivity mass is 1.7, and α uses ⟨√m⟩² = 4.6. Summed over the polar modes, α is 11.41, and with a mean phonon of 49 meV the length √(ħ/2mω) is 4.1 Å. The polaron is bound by 814 meV, and its mass is 190. With the band's anisotropy, the coupling is taken to add to the polaron's mass as α = 9.95 would in a round band. By direction and band, the masses run from about 1.4 to 250 or more, so one mass stands for them only roughly. The polaron's binding and mass are unsure, since so strongly coupled a carrier may well trap itself and hop, which a large polaron's model doesn't describe. None of these numbers for the holes counts as a value, since in some directions their band turns back short of the energy at which its mass is fitted, which can make the conductivity mass several times too light."]}, "run_times": {"this_property": ["r²SCAN DFPT Γ-point phonons, permittivity and Born charges with their ground state (12 atoms, 60 k-points, further k-points of its own for the field's response): 17 s on 16 vCPUs (AMD EPYC).", "r²SCAN single point with band energies, 4 runs (12 atoms, 60 k-points): from 12 s (bands at 6 k-points) to 44 s (bands at 105 k-points) on 4 vCPUs (Intel Xeon), summing to 92 s.", "r²SCAN single point with band energies (12 atoms, 60 k-points, bands at 189 k-points): 12 s on 16 vCPUs (Intel Xeon).", "Together these used 14 vCPU-minutes."]}}